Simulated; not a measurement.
{"material": "Hf0.5Zr0.5O2 with Al on 12.5% of the cation sites and compensating vacancies on 3.12% of the O sites, as a (001) film at +2% biaxial strain", "series": ["Hf0.5Zr0.5O2 with 2n Al on cation sites and n anion vacancies, in a cell of 32 formula units, as a (001) film at +2% strain: the number n changes", "Hf0.5Zr0.5O2 with 4 Al on cation sites and 2 anion vacancies, in a cell of 32 formula units, as a (001) film: the strain changes", "Fluorite oxides with 4 Al on cation sites and 2 anion vacancies, in a cell of 32 formula units, as a (001) film at +2% strain: the host changes", "Hf0.5Zr0.5O2 with 4 X on cation sites and 2 anion vacancies, in a cell of 32 formula units, as a (001) film at +2% strain: the element X changes"], "method": "Plane-wave PAW DFT in our DFT code, with static nuclei, in a neutral periodic cell of 32 formula units, Hf14Zr14Al4O62. Structures were searched with the learned potential PET-MAD, which also proposed the steps, and relaxed on r²SCAN+rVV10's forces at the k-point (¼, ¼, ¼). Values in r²SCAN, PBEsol and LDA are each relaxed again in that functional, on its own lattice, and HSE06's are single points on the r²SCAN+rVV10 structures. Energies, gaps and charges are taken on four k-points that include Γ, after a search for lower electronic states, which also tries spin in the main method, and in the others if the gap is narrow. A gap is between the last filled and the first empty level there, a defect's included. The smooth cutoff is centred at 570 eV, or 510 eV in HSE06. The film is a bulk cell with no surfaces, whose plane is held at this strain from the same composition's stress-free polar phase (positive is tensile). It can stretch and shear out of that plane. The polar phase's long axis is a, its polar and spacer layers alternate along b, and its polar axis is c. Space groups are those of the pure oxides. Each phase was tested for a plateau by relaxing its atoms further, towards 0.001 eV/Å, and then its cell if they moved, and any fall of over 0.5 meV per formula unit was kept. The cations are in one fixed quasi-random arrangement. Coordinations are Hoppe's effective ones, with their weighted bond lengths. PET-MAD tried each compensating vacancy or guest anion on each site in turn, separately in each stress-free phase. With several such vacancies that reaches only a few of their arrangements, so a phase's lowest one may lie several to tens of meV per formula unit under the one that is given. The search for the tetragonal phase leans against forms in which Hf and Zr lose their eighth bond, and of two searches for a sevenfold phase, one that keeps it whole is preferred to one that half collapses. Each rival phase is clamped to the same plane, in the lowest of the orientations that fit it best. The polar phase has the film's named orientation, and is listed again in its own lowest one, which is the fair match for its rivals. Lattices are in the first one's axes. The orientations that are tried follow the pure phase's shape and symmetry, so with dopants or vacancies an untried one can lie lower. The other methods keep the main one's orientations, which needn't be their lowest, as the functionals differ in how far they favour a denser one. A phase that wasn't found may last in an orientation that fits less well. Two cells' levels are lined up by the mean electrostatic potential at their O atoms. There is no vibrational, surface or interface energy.", "known_errors": ["The checks against measurements give mean differences, for r²SCAN+rVV10 unless another method is named. Our marks were set beforehand. A value's is in brackets, and changes between compositions or stresses have to be within 50% of their size, with 80% going the right way.", "The polar phase's lattice constants, against measured ones of HfO2 with Ce, Y or Zr and of ZrO2: 0.6% off on 16 values (mark 1%). This met our marks.", "The HSE06 gap, against a film of Hf0.5Zr0.5O2: 6% too high on 1 value (mark 10%). This met our marks.", "The tetragonal phase's energy over the monoclinic's at 0 K, against the heats of that change in hot HfO2 and ZrO2: 28% too high on 2 values (mark 30%); the change is 98% off. This missed our marks.", "Whether the dopants with which one lab found a high remanent polarisation (Y, La, Sr, Ba, Nd, Sm and Er) favour polar over monoclinic HfO2, at 6.25%, more than those with a low one (Al, Ga, In, Mg, Co and Ni): 42 of 42 pairs go the right way. This met our marks. The order within either group wasn't tested.", "Which way HfO2's phases move with more Y, Sr, Ba, Mg or Ce, against experiment: 5 of 6 go the right way. This met our marks. The wrong one is Mg's.", "Other dopants weren't checked, nor the effects of vacancies or strain.", "VASP's r²SCAN+rVV10 differs by 6% on 23 energies (of 36 meV per formula unit on average).", "In undoped crystals, on 33 energies (of 47 meV per formula unit on average), the differences from the RPA are 6% for r²SCAN+rVV10, 33% for r²SCAN, 13% for PBEsol, 35% for LDA and 50% for HSE06.", "A doped cell's stress-free phases are searched twice, the second time harder. So a lower form may remain.", "Another quasi-random arrangement of the dopants changed 84 energies between phases by 24% on average, and 28 meV per formula unit at most."], "doubts": ["Some of these results are doubtful; see the notes after them."], "energy_over_the_monoclinic_phase_meV_per_formula_unit": {"antipolar orthorhombic (Pbca)": {"r²SCAN+rVV10": 83.9, "PBEsol": 94.7, "HSE06": 117.2, "methods_agree_on_the_sign": "yes among these, but there is no value in r²SCAN and LDA"}, "tetragonal (P4₂/nmc)": {"r²SCAN+rVV10": 34.2, "PBEsol": 51.3, "HSE06": 51.7, "methods_agree_on_the_sign": "yes among these, but there is no value in r²SCAN and LDA"}}, "lowest_of_these": {"r²SCAN+rVV10": "monoclinic", "PBEsol": "monoclinic", "HSE06": "monoclinic"}, "phases": {"polar orthorhombic (Pca2₁)": {"search": "PET-MAD relaxed 1 start, of which 0 kept this phase, and r²SCAN+rVV10 refined 1.", "not_found": "In r²SCAN+rVV10 it relaxed to a structure nearer to the tetragonal phase. It ended 0.44 Å rms from the pure tetragonal phase, with 4 atoms over 0.7 Å from its sites, and 21% of the way to the polar phase. That end lies at +49.5 meV per formula unit from the monoclinic phase."}, "monoclinic (P2₁/c)": {"search": "PET-MAD relaxed 20 starts, of which 20 kept this phase, and r²SCAN+rVV10 refined 2.", "r²SCAN+rVV10": {"a_b_c_A": [5.333, 5.096, 5.07], "angles_deg": [88.6, 99.1, 90.0], "volume_per_cation_site_A3": 34.0, "by_element": {"Al": {"coordination": 5.3, "bond_A": 1.905, "bader_charge_e": 2.6}, "Hf": {"coordination": 6.4, "bond_A": 2.111, "bader_charge_e": 2.71}, "Zr": {"coordination": 6.4, "bond_A": 2.126, "bader_charge_e": 2.67}, "O": {"coordination": 3.2, "bond_A": 2.087, "bader_charge_e": -1.38}}, "mean_stress_in_the_plane_GPa": 0.5}, "PBEsol": {"a_b_c_A": [5.322, 5.095, 5.071], "angles_deg": [88.7, 99.4, 90.0]}, "gap_eV": {"r²SCAN+rVV10": 4.27, "PBEsol": 3.76, "HSE06": 5.38}, "lowest_sites_found": [{"what": "anion vacancy", "bonded_sites": ["Al", "Hf", "Hf", "Zr"], "nearest_dopant_A": 2.2, "nearest_vacancy_A": 5.2}, {"what": "anion vacancy", "bonded_sites": ["Al", "Hf", "Zr"], "nearest_dopant_A": 2.1, "nearest_vacancy_A": 5.2}]}, "antipolar orthorhombic (Pbca)": {"search": "PET-MAD relaxed 18 starts, of which 18 kept this phase, and r²SCAN+rVV10 refined 2.", "r²SCAN+rVV10": {"a_b_c_A": [5.333, 5.096, 4.895], "angles_deg": [90.1, 90.5, 90.0], "volume_per_cation_site_A3": 33.26, "by_element": {"Al": {"coordination": 5.1, "bond_A": 1.936, "bader_charge_e": 2.59}, "Hf": {"coordination": 6.4, "bond_A": 2.127, "bader_charge_e": 2.72}, "Zr": {"coordination": 6.6, "bond_A": 2.152, "bader_charge_e": 2.68}, "O": {"coordination": 3.2, "bond_A": 2.108, "bader_charge_e": -1.39}}, "mean_stress_in_the_plane_GPa": 7.5}, "PBEsol": {"a_b_c_A": [5.322, 5.095, 4.89], "angles_deg": [90.2, 90.5, 90.0]}, "gap_eV": {"r²SCAN+rVV10": 4.14, "PBEsol": 3.68, "HSE06": 5.23}, "lowest_sites_found": [{"what": "anion vacancy", "bonded_sites": ["Al", "Hf", "Hf"], "nearest_dopant_A": 2.2, "nearest_vacancy_A": 2.9}, {"what": "anion vacancy", "bonded_sites": ["Al", "Al", "Hf", "Hf"], "nearest_dopant_A": 2.2, "nearest_vacancy_A": 2.9}]}, "tetragonal (P4₂/nmc)": {"search": "PET-MAD relaxed 17 starts, of which 17 kept this phase, and r²SCAN+rVV10 refined 3.", "r²SCAN+rVV10": {"a_b_c_A": [5.333, 5.096, 4.996], "angles_deg": [88.8, 89.8, 90.0], "volume_per_cation_site_A3": 33.94, "by_element": {"Al": {"coordination": 4.2, "bond_A": 1.823, "bader_charge_e": 2.58}, "Hf": {"coordination": 6.1, "bond_A": 2.119, "bader_charge_e": 2.73}, "Zr": {"coordination": 6.4, "bond_A": 2.153, "bader_charge_e": 2.69}, "O": {"coordination": 2.9, "bond_A": 2.083, "bader_charge_e": -1.39}}, "mean_stress_in_the_plane_GPa": 7.4, "rms_shift_from_the_pure_phase_A": 0.39, "share_of_Hf_and_Zr_with_eight_bonds_of_those_that_vacancies_allow": 0.48}, "PBEsol": {"a_b_c_A": [5.322, 5.095, 4.993], "angles_deg": [88.7, 89.8, 90.0]}, "gap_eV": {"r²SCAN+rVV10": 4.2, "PBEsol": 3.72, "HSE06": 5.33}, "lowest_sites_found": [{"what": "anion vacancy", "bonded_sites": ["Al", "Al", "Hf", "Zr"], "nearest_dopant_A": 2.1, "nearest_vacancy_A": 3.3}, {"what": "anion vacancy", "bonded_sites": ["Al", "Hf", "Hf", "Zr"], "nearest_dopant_A": 2.1, "nearest_vacancy_A": 3.3}]}, "best-oriented polar": {"search": "PET-MAD relaxed 2 starts, of which 0 kept this phase, and r²SCAN+rVV10 refined 1.", "not_found": "In r²SCAN+rVV10 it relaxed to a structure nearer to the tetragonal phase. It ended 0.41 Å rms from the pure tetragonal phase, with 5 atoms over 0.7 Å from its sites, and 35% of the way to the polar phase. That end lies at +40.5 meV per formula unit from the monoclinic phase."}, "non-polar orthorhombic (Pbcn)": {"not_found": "It wasn't found without stress, so it wasn't tried as a film."}}, "r²SCAN+rVV10_structure_of_the_polar_start's_end": {"cell_A": [[10.665, 0.0, 0.0], [0.0, 10.193, 0.0], [0.201, 0.312, 10.084]], "fractional_positions": {"Al": "0.9997 0.9506 0.9939; 0.2509 0.5293 0.2799; 0.4882 0.5181 0.5489; 0.4296 0.7814 0.7508", "Hf": "0.0067 0.9835 0.4659; 0.9791 0.2297 0.7126; 0.9960 0.4853 0.4818; 0.9903 0.7256 0.2426; 0.2553 0.2884 0.5314; 0.2329 0.7584 0.5089; 0.5001 0.2868 0.2976; 0.4938 0.2775 0.7892; 0.5082 0.5397 0.0380; 0.4983 0.7471 0.3034; 0.7147 0.9670 0.7636; 0.7775 0.2042 0.9766; 0.7674 0.2140 0.4737; 0.7624 0.7232 0.9983", "Zr": "0.0027 0.2194 0.2161; 0.0086 0.4804 0.9859; 0.9839 0.7306 0.7427; 0.2681 0.0389 0.2775; 0.2737 0.0300 0.7789; 0.2742 0.2950 0.0486; 0.2572 0.5325 0.7809; 0.2493 0.7747 0.0336; 0.4986 0.0105 0.0263; 0.5045 0.0128 0.5235; 0.7313 0.9710 0.2487; 0.7616 0.4671 0.2365; 0.7554 0.4681 0.7656; 0.7611 0.7288 0.4948", "O": "0.1724 0.1429 0.1339; 0.1068 0.1373 0.3759; 0.1561 0.1462 0.6676; 0.0974 0.3764 0.1346; 0.1750 0.4179 0.3973; 0.0829 0.3740 0.6214; 0.1682 0.3889 0.8981; 0.1653 0.6322 0.1647; 0.0792 0.6516 0.4077; 0.1470 0.6304 0.6489; 0.1042 0.6416 0.8968; 0.0752 0.8554 0.1175; 0.1592 0.8919 0.3721; 0.0668 0.8642 0.6122; 0.1404 0.9459 0.8937; 0.4196 0.1632 0.1567; 0.3558 0.1553 0.4109; 0.4200 0.1377 0.6563; 0.3508 0.1632 0.9060; 0.3509 0.4195 0.1862; 0.4237 0.3929 0.4481; 0.3366 0.3779 0.6831; 0.4174 0.4054 0.9251; 0.4125 0.6810 0.1318; 0.3353 0.6437 0.3781; 0.3985 0.6386 0.6404; 0.3557 0.6646 0.8849; 0.3259 0.9243 0.1263; 0.3998 0.8895 0.4009; 0.3158 0.8792 0.6506; 0.4007 0.9005 0.8858; 0.6728 0.1034 0.1074; 0.6026 0.1239 0.3722; 0.6698 0.0959 0.6073; 0.5938 0.1107 0.8647; 0.5941 0.3936 0.1489; 0.6692 0.3615 0.3826; 0.5847 0.4325 0.6667; 0.6650 0.3382 0.8835; 0.6547 0.6329 0.1596; 0.5898 0.6275 0.4508; 0.6303 0.6036 0.8960; 0.5633 0.8942 0.1787; 0.6473 0.8681 0.4080; 0.5606 0.8697 0.6717; 0.6558 0.8744 0.9334; 0.9369 0.0970 0.0644; 0.8585 0.1017 0.3315; 0.9170 0.1148 0.5734; 0.8512 0.1020 0.8233; 0.8500 0.3362 0.1114; 0.9167 0.3521 0.3606; 0.8325 0.3408 0.6200; 0.9130 0.3512 0.8620; 0.9069 0.5941 0.1212; 0.8447 0.5993 0.3675; 0.8830 0.5967 0.6201; 0.8646 0.5973 0.8721; 0.8293 0.8361 0.1501; 0.8945 0.8479 0.3879; 0.8142 0.8307 0.6576; 0.9062 0.8444 0.8972"}}, "notes_on_the_results": {"doubts": ["In r²SCAN the stress-free polar phase wasn't kept, so it has no film.", "In LDA the stress-free polar phase wasn't kept, so it has no film.", "The cell that is listed as tetragonal is so only on average. It has distorted with the cell's own period, and only 48% of the Hf and Zr that could have eight bonds keep them. An undistorted tetragonal phase would lie higher."]}, "run_times": ["one phase's search with PET-MAD, and its r²SCAN+rVV10 relaxations in our DFT code, 5 runs (94 atoms): 1,243 to 3,350 s each on 4 vCPUs (AMD EPYC).", "one phase's search with PET-MAD, and its r²SCAN+rVV10 relaxations in our DFT code, 5 runs (94 atoms): 2,307 to 5,632 s each on 8 vCPUs (AMD EPYC).", "tighter r²SCAN+rVV10 relaxations of the phases in our DFT code, 4 runs (94 atoms): 79 to 133 s each on 8 vCPUs (AMD EPYC, AMD EPYC 9755).", "one phase's r²SCAN+rVV10 relaxations in our DFT code as a clamped film, with starts and steps from PET-MAD, 5 runs (94 atoms): 246 to 362 s each on 8 vCPUs (AMD EPYC, AMD EPYC 9755, Intel Xeon, Intel Xeon 6975P-C).", "r²SCAN+rVV10 single points in our DFT code, with a search for lower electronic states and Bader charges (94 atoms): 1,149 s on 8 vCPUs (AMD EPYC 9755).", "the phases, bands and saddle relaxed again in r²SCAN, in our DFT code, with steps from PET-MAD (94 atoms): 134 s on 8 vCPUs (AMD EPYC 9755).", "the phases, bands and saddle relaxed again in PBEsol, in our DFT code, with steps from PET-MAD (94 atoms): 124 s on 8 vCPUs (AMD EPYC 9755).", "tighter PBEsol relaxations of the phases in our DFT code (94 atoms): 201 s on 8 vCPUs (AMD EPYC 9755).", "PBEsol single points in our DFT code, with a search for lower electronic states (94 atoms): 61 s on 8 vCPUs (AMD EPYC 9755).", "the phases, bands and saddle relaxed again in LDA, in our DFT code, with steps from PET-MAD (94 atoms): 241 s on 8 vCPUs (AMD EPYC 9755).", "HSE06 single points in our DFT code, with a search for lower electronic states (94 atoms): 27 s on one H100."]}